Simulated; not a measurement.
{"formula": "CsCoO2", "space_group": "Cmce", "property": "electronic permittivity and Born charges", "method": {"name": "HSE06 perturbation theory, with the ions held, on the structure from r²SCAN+U (U = 2.3 eV on Co), in its magnetic order and averaged over that order's domains", "program": "dft", "known_error": "In our tests of HSE06 on 15 magnetic insulators, beside four in which it gave no value or didn't finish, the electronic permittivity was typically 6% from the measured one, and no crystal's mean error was much over 10%, except in two compounds of Eu, whose values were 20 and 51% too high."}, "notes": ["The indices and the reflectance, at normal incidence, hold well below the gap and above the vibrations, and the polarisability is by Clausius and Mossotti's relation. A single permittivity is a mean over directions, and the single index and the reflectance follow from the mean electronic permittivity. The principal indices are listed lowest first, and the birefringence is their spread.", "Tensors have x along a and y in the plane of a and b, and a Born tensor is that of the atom at its site's listed position, with a row for each direction of the field. An element's sites are numbered in the structure's order.", "The structure's stability wasn't tested in HSE06.", "The remaining notes are on the crystal's structure and ground state.", "In our tests on oxides, the gap in r²SCAN with a U missed measured ones by 0.5 eV on average, and was about as often too wide as too narrow.", "r²SCAN+U can choose the wrong magnetic order, or give one to a crystal that really has none."], "values": {"electronic_permittivity": 4.03, "refractive_index": 2.01, "principal_refractive_indices": [1.76, 2.115, 2.124], "birefringence": 0.364, "reflectance_below_the_gap": 0.112, "electronic_polarisability_Å3_per_formula_unit": 9.28, "electronic_permittivity_tensor": [[4.51, 0, 0], [0, 3.1, 0], [0, 0, 4.47]], "born_charges_e": [{"site": "Cs", "mean": 1.37, "tensor": [[1.37, 0, 0], [0, 1.36, -0.05], [0, -0.02, 1.39]]}, {"site": "Co", "mean": 3.08, "tensor": [[4.14, 0, 0], [0, 1.45, 0.32], [0, 1.16, 3.65]]}, {"site": "O1", "mean": -2.47, "tensor": [[-4.22, 0, -1.65], [0, -1.05, 0], [-1.89, 0, -2.16]]}, {"site": "O2", "mean": -1.98, "tensor": [[-1.3, 0, 0], [0, -1.76, 0.03], [0, -0.56, -2.89]]}]}, "structure": {"cell": {"a": 6.128, "b": 12.189, "c": 8.286}, "sites": [["Cs", "8f", 0, 0.1635, 0.073], ["Co", "8f", 0, 0.0485, 0.6481], ["O", "8e", 0.25, 0.4156, 0.25], ["O", "8f", 0, 0.099, 0.4306]], "relaxed_in": "r²SCAN+U (U = 2.3 eV on Co)", "starting_structure": "a calculated one from the Materials Project"}, "ground_state": {"method": "r²SCAN+U", "program": "dft", "energy_above_hull_meV_per_atom": 0, "magnetic_order": "antiferromagnetic"}, "run_times": {"this_property": ["HSE06 single point (16 atoms, 20 k-points, spin-polarised): 21 min on 16 vCPUs (Intel Xeon).", "HSE06 DFPT permittivity and Born charges with their ground state (16 atoms, 20 k-points, further k-points of its own for the field's response, spin-polarised): 11 min on 32 vCPUs (Intel Xeon).", "Together these used 11 vCPU-hours."]}}